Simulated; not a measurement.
{"series": "The ions of MnBrₙ, in the gas", "what_changes": "the number of Br ligands, n", "about": "These values are gathered from the members' own records, and the series may have further members that aren't given here. A pair of members is compared in the methods that have both. The methods disagree on it if two put it in opposite orders, each by more than any stated margin, and it's otherwise too close to tell if one is within that margin. Signs are counted likewise. A percentage is null where the mean size is within the margin. Agreement between methods doesn't show that they're right.", "quantities": [{"quantity": "the vertical ionisation energy, in eV", "methods_and_checks": ["Single points in PySCF, in a triple-zeta basis with diffuse functions (quadruple zeta for CCSD(T)), on ωB97X-D3(BJ) structures, with a shared spin–orbit shift and, unless the value is vertical, zero-point energy. A member may never have been made. The check that follows covers only the members that are marked as within it. On 24 measured vertical ionisation energies of transition metals' compounds (d⁰ and d¹⁰ halides and oxides, metallocenes and two carbonyls), ωB97M-V is off by a mean of 0.22 eV (2.3%), which passes the limit of 5% that was set beforehand, as do its trends."], "members": [{"member": "MnBr", "ωB97M-V": 7.8, "PBE0-D3(BJ)": 7.89, "r²SCAN-D4": 7.97, "B2GP-PLYP-D3(BJ)": 7.85, "CCSD(T)": 7.92}, {"member": "MnBr2", "note": "In ωB97M-V, MnBr2⁺ at the neutral's structure is a mixture of spins (⟨S²⟩ is 6.74, against 6.00 for a pure quintet), and no energy is corrected for that.", "ωB97M-V": 10.36, "PBE0-D3(BJ)": 9.94, "r²SCAN-D4": 9.71, "B2GP-PLYP-D3(BJ)": 10.24, "CCSD(T)": 10.39}, {"member": "MnBr3", "note": "In ωB97M-V, MnBr3⁺ at the neutral's structure is a mixture of spins (⟨S²⟩ is 5.04, against 3.75 for a pure quartet), and no energy is corrected for that.", "ωB97M-V": 10.27, "PBE0-D3(BJ)": 10.09, "r²SCAN-D4": 9.75, "B2GP-PLYP-D3(BJ)": 10.33, "CCSD(T)": 10.36}], "agreement": {"margin": 0.05, "all methods": {"on_each_member's_sign": {"agree": 3, "disagree": 0}, "on_each_pair's_order": {"agree": 2, "disagree": 1}}, "PBE0-D3(BJ) against ωB97M-V": {"on_each_member's_sign": {"agree": 3, "disagree": 0}, "on_each_pair's_order": {"agree": 2, "disagree": 1}, "mean_difference": -0.17, "mean_absolute_difference_as_percent_of_the_mean_size": 2.4, "mean_absolute_difference_in_changes_between_members_as_percent_of_their_mean_size": 19.9}, "r²SCAN-D4 against ωB97M-V": {"on_each_member's_sign": {"agree": 3, "disagree": 0}, "on_each_pair's_order": {"agree": 2, "disagree": 0, "too_close_to_tell": 1}, "mean_difference": -0.333, "mean_absolute_difference_as_percent_of_the_mean_size": 4.7, "mean_absolute_difference_in_changes_between_members_as_percent_of_their_mean_size": 32.0}, "B2GP-PLYP-D3(BJ) against ωB97M-V": {"on_each_member's_sign": {"agree": 3, "disagree": 0}, "on_each_pair's_order": {"agree": 2, "disagree": 1}, "mean_difference": -0.00333, "mean_absolute_difference_as_percent_of_the_mean_size": 0.8, "mean_absolute_difference_in_changes_between_members_as_percent_of_their_mean_size": 7.0}, "CCSD(T) against ωB97M-V": {"on_each_member's_sign": {"agree": 3, "disagree": 0}, "on_each_pair's_order": {"agree": 2, "disagree": 0, "too_close_to_tell": 1}, "mean_difference": 0.08, "mean_absolute_difference_as_percent_of_the_mean_size": 0.8, "mean_absolute_difference_in_changes_between_members_as_percent_of_their_mean_size": 3.5}}}, {"quantity": "the adiabatic ionisation energy, in eV", "methods_and_checks": ["Single points in PySCF, in a triple-zeta basis with diffuse functions (quadruple zeta for CCSD(T)), on ωB97X-D3(BJ) structures, with a shared spin–orbit shift and, unless the value is vertical, zero-point energy. A member may never have been made. Each ion has the lowest form that any start reached. Other isomers weren't searched for, and may lie lower. The check that follows covers only the members that are marked as within it. On 23 measured adiabatic ionisation energies of transition metals' compounds (small oxides, carbonyls, Cp compounds and three monofluorides), ωB97M-V is off by a mean of 0.22 eV (2.9%), which passes the limit of 5% that was set beforehand, as do its trends."], "members": [{"member": "MnBr", "ωB97M-V": 7.66, "PBE0-D3(BJ)": 7.75, "r²SCAN-D4": 7.81, "B2GP-PLYP-D3(BJ)": 7.74, "CCSD(T)": 7.8}, {"member": "MnBr2", "note": "In r²SCAN-D4 the adiabatic ionisation energy is above the vertical one, by up to 0.21 eV in electronic energy, which a method's own lowest structures and states couldn't give. These are single points on ωB97X-D3(BJ)'s, so at least one of the two values is poor there. In ωB97M-V, MnBr2⁺ is a mixture of spins (⟨S²⟩ is 6.80, against 6.00 for a pure quintet), and no energy is corrected for that.", "ωB97M-V": 10.28, "PBE0-D3(BJ)": 10.14, "r²SCAN-D4": 10.06, "B2GP-PLYP-D3(BJ)": 10.32, "CCSD(T)": 10.42}, {"member": "MnBr3", "note": "MnBr3⁺ has 1 new Br–Br contact at a bonding distance (2.30 Å). So this value isn't comparable with an intact ion's. In r²SCAN-D4 the adiabatic ionisation energy is above the vertical one, by up to 0.14 eV in electronic energy, which a method's own lowest structures and states couldn't give. These are single points on ωB97X-D3(BJ)'s, so at least one of the two values is poor there.", "ωB97M-V": 9.37, "PBE0-D3(BJ)": 9.48, "r²SCAN-D4": 9.96, "B2GP-PLYP-D3(BJ)": 9.3, "CCSD(T)": 9.35}], "agreement": {"margin": 0.05, "all methods": {"on_each_member's_sign": {"agree": 3, "disagree": 0}, "on_each_pair's_order": {"agree": 3, "disagree": 0}}, "PBE0-D3(BJ) against ωB97M-V": {"on_each_member's_sign": {"agree": 3, "disagree": 0}, "on_each_pair's_order": {"agree": 3, "disagree": 0}, "mean_difference": 0.02, "mean_absolute_difference_as_percent_of_the_mean_size": 1.2, "mean_absolute_difference_in_changes_between_members_as_percent_of_their_mean_size": 9.5}, "r²SCAN-D4 against ωB97M-V": {"on_each_member's_sign": {"agree": 3, "disagree": 0}, "on_each_pair's_order": {"agree": 3, "disagree": 0}, "mean_difference": 0.173, "mean_absolute_difference_as_percent_of_the_mean_size": 3.5, "mean_absolute_difference_in_changes_between_members_as_percent_of_their_mean_size": 30.9}, "B2GP-PLYP-D3(BJ) against ωB97M-V": {"on_each_member's_sign": {"agree": 3, "disagree": 0}, "on_each_pair's_order": {"agree": 3, "disagree": 0}, "mean_difference": 0.0167, "mean_absolute_difference_as_percent_of_the_mean_size": 0.7, "mean_absolute_difference_in_changes_between_members_as_percent_of_their_mean_size": 5.7}, "CCSD(T) against ωB97M-V": {"on_each_member's_sign": {"agree": 3, "disagree": 0}, "on_each_pair's_order": {"agree": 3, "disagree": 0}, "mean_difference": 0.0867, "mean_absolute_difference_as_percent_of_the_mean_size": 1.1, "mean_absolute_difference_in_changes_between_members_as_percent_of_their_mean_size": 6.1}}}, {"quantity": "the adiabatic electron affinity, in eV", "methods_and_checks": ["Single points in PySCF, in a triple-zeta basis with diffuse functions (quadruple zeta for CCSD(T)), on ωB97X-D3(BJ) structures, with a shared spin–orbit shift and, unless the value is vertical, zero-point energy. A member may never have been made. Each ion has the lowest form that any start reached. Other isomers weren't searched for, and may lie lower. The check that follows covers only the members that are marked as within it. On 36 measured adiabatic electron affinities of transition metals' compounds (mostly oxides and carbonyls, with only two halides), ωB97M-V is off by a mean of 0.20 eV (9.8%), which passes the limit of 12% that was set beforehand, as do its trends."], "members": [{"member": "MnBr", "ωB97M-V": 1.62, "PBE0-D3(BJ)": 1.28, "r²SCAN-D4": 1.17, "B2GP-PLYP-D3(BJ)": 1.44, "CCSD(T)": 1.49}, {"member": "MnBr2", "note": "In the reference determinant of B2GP-PLYP-D3(BJ), MnBr2⁻ is a mixture of spins (⟨S²⟩ is 6.62, against 6.00 for a pure quintet), which makes B2GP-PLYP-D3(BJ) less sure.", "ωB97M-V": 1.7, "PBE0-D3(BJ)": 1.4, "r²SCAN-D4": 1.4, "B2GP-PLYP-D3(BJ)": 1.36, "CCSD(T)": 1.44}, {"member": "MnBr3", "ωB97M-V": 4.84, "PBE0-D3(BJ)": 4.54, "r²SCAN-D4": 4.13, "B2GP-PLYP-D3(BJ)": 4.89, "CCSD(T)": 4.89}], "agreement": {"margin": 0.05, "all methods": {"on_each_member's_sign": {"agree": 3, "disagree": 0}, "on_each_pair's_order": {"agree": 2, "disagree": 1}}, "PBE0-D3(BJ) against ωB97M-V": {"on_each_member's_sign": {"agree": 3, "disagree": 0}, "on_each_pair's_order": {"agree": 3, "disagree": 0}, "mean_difference": -0.313, "mean_absolute_difference_as_percent_of_the_mean_size": 11.5, "mean_absolute_difference_in_changes_between_members_as_percent_of_their_mean_size": 1.2}, "r²SCAN-D4 against ωB97M-V": {"on_each_member's_sign": {"agree": 3, "disagree": 0}, "on_each_pair's_order": {"agree": 3, "disagree": 0}, "mean_difference": -0.487, "mean_absolute_difference_as_percent_of_the_mean_size": 17.9, "mean_absolute_difference_in_changes_between_members_as_percent_of_their_mean_size": 12.7}, "B2GP-PLYP-D3(BJ) against ωB97M-V": {"on_each_member's_sign": {"agree": 3, "disagree": 0}, "on_each_pair's_order": {"agree": 2, "disagree": 1}, "mean_difference": -0.157, "mean_absolute_difference_as_percent_of_the_mean_size": 7.0, "mean_absolute_difference_in_changes_between_members_as_percent_of_their_mean_size": 12.1}, "CCSD(T) against ωB97M-V": {"on_each_member's_sign": {"agree": 3, "disagree": 0}, "on_each_pair's_order": {"agree": 2, "disagree": 0, "too_close_to_tell": 1}, "mean_difference": -0.113, "mean_absolute_difference_as_percent_of_the_mean_size": 5.4, "mean_absolute_difference_in_changes_between_members_as_percent_of_their_mean_size": 9.6}}}, {"quantity": "the peak of the total cross section for ionisation by electrons, in Å²", "methods_and_checks": ["The binary-encounter-Bethe (BEB) model, on PySCF's Hartree–Fock orbitals with its threshold moved to DFT's ionisation energy, or on G₀W₀'s levels from ωB97X-D3(BJ). Both have core potentials beyond Ne. On 1 measured peak cross section of a transition metal's compound, BEB on Hartree–Fock's levels is off by 0.30 Å² (2.0%), but that is too few to judge."], "members": [{"member": "MnBr", "BEB on Hartree–Fock's levels": 8.17, "BEB on G₀W₀'s levels": 8.58}, {"member": "MnBr2", "BEB on Hartree–Fock's levels": 11.1, "BEB on G₀W₀'s levels": 11.9}, {"member": "MnBr3", "BEB on Hartree–Fock's levels": 14.1, "BEB on G₀W₀'s levels": 15.9}], "agreement": {"BEB on G₀W₀'s levels against BEB on Hartree–Fock's levels": {"on_each_member's_sign": {"agree": 3, "disagree": 0}, "on_each_pair's_order": {"agree": 3, "disagree": 0}, "mean_difference": 1.0, "mean_absolute_difference_as_percent_of_the_mean_size": 9.0, "mean_absolute_difference_in_changes_between_members_as_percent_of_their_mean_size": 23.4}}}, {"quantity": "the mean static electronic polarisability, in Å³", "methods_and_checks": ["ωB97M-V without its VV10 term, in PySCF, with all electrons in x2c-TZVPPall and diffuse functions. The polarisability is the electronic part alone, from the dipole in small static fields. The check that follows covers only the members that are marked as within it. On 16 measured polarisabilities (of hydrides, halides, three metallocenes and OsO4), ωB97M-V is off by a mean of 0.31 Å³ (3.6%), which passes the limit of 6% that was set beforehand, as do its trends."], "members": [{"member": "MnBr", "ωB97M-V": 10.3}, {"member": "MnBr2", "ωB97M-V": 10.7}, {"member": "MnBr3", "ωB97M-V": 16.6}]}]}